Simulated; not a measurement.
{"formula": "BaIn2O4", "space_group": "Fd-3m", "property": "spin–orbit splittings at the band edges", "method": {"name": "r²SCAN with spin–orbit coupling", "program": "dft", "known_error": "In our tests on 11 semiconductors with no atom heavier than tellurium, r²SCAN's split-off energies were typically 5% under the measured ones (in Carrier and Wei, arXiv:cond-mat/0403409), while its gaps are usually too narrow, and its spin splittings have had only one test against measurement (Sakano et al., arXiv:1205.3005)."}, "notes": ["The bands, and so the gap, were made self-consistent with spin–orbit coupling, with no atom moved.", "The crystal has an inversion, which with time reversal keeps every level twofold, so no band's spins are split.", "Coordinates of k are in the reciprocal axes of the conventional cell.", "The remaining notes are on the crystal's structure and ground state.", "The gap of an oxide of Zn, Cd, In or tetravalent Sn in r²SCAN is often half the real one."], "caution": "The crystal's structure or ground state is in some doubt; see the notes after the results.", "structure": {"origin_choice": 2, "cell": {"a": 9.654}, "sites": [["Ba", "8a", 0.125, 0.125, 0.125], ["In", "16d", 0.5, 0.5, 0.5], ["O", "32e", 0.2717, 0.2717, 0.2717]], "relaxed_in": "r²SCAN", "starting_structure": "a calculated one from the Open Quantum Materials Database"}, "values": {"r²SCAN_gap_without_the_coupling_eV": 2.14, "r²SCAN_gap_with_the_coupling_eV": 2.11, "valence_top_at": "near k = (0.92, 0, 0)", "conduction_bottom_at": "Γ", "valence_spin_splitting_meV": 0, "valence_spin_splitting_coefficient_α_eV_Å": 0, "conduction_spin_splitting_meV": 0, "conduction_spin_splitting_coefficient_α_eV_Å": 0}, "measured": ["Measured on BaIn2O4 (monoclinic, P21/c): band gap 2.8 eV (powder, diffuse reflectance)."], "ground_state": {"method": "r²SCAN", "program": "dft", "energy_above_hull_meV_per_atom": 65, "magnetic_order": "none"}, "notes_on_the_results": {"notes": ["Without the coupling, neither edge is a threefold level that lies clear of the other bands, so no split-off energy is given.", "The remaining notes are on the crystal's structure and ground state.", "The crystal lies 65 meV per atom above another structure of this formula, one from OQMD in space group P2_1/m.", "Another structure of this formula, one from the Materials Project in space group P2_1/c, lies 45 meV per atom below the crystal."]}, "run_times": {"this_property": ["r²SCAN+SOC single point with band energies (14 atoms, 4×4×4 k-mesh, with a search for the band edges over many further k-points): 11 s on 16 vCPUs (AMD EPYC)."]}}